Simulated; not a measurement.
{"formula": "RhSF", "space_group": "P3m1", "property": "piezoelectric response", "method": {"name": "r²SCAN+rVV10, from the Berry phases and stresses of strained cells, the Born charges and the vibrations at Γ, at 0 K, with the response to a field in r²SCAN", "program": "dft", "known_error": "In our tests of r²SCAN on three crystals like wurtzite, d₃₃ was 2 to 20% from the measured one, and a soft crystal's coefficients, or those whose electrons' and atoms' parts largely cancel, can be much further off."}, "notes": ["The coefficients are the independent ones of one domain, in Voigt's notation, with x along a and y in the plane of a and b. e is for a held strain, and d for a free crystal. Both change sign in the inverted crystal.", "The remaining notes are on the crystal's structure and ground state.", "In our tests on compounds of Rh, Ir, Pd, Pt or Au with oxygen or a halogen, the gap in r²SCAN+rVV10 was typically 30 to 50% narrower than HSE06's, which may itself be too wide."], "structure": {"cell": {"a": 3.276, "c": 4.817}, "sites": [["Rh", "1a", 0, 0, 0], ["S", "1b", "1/3", "2/3", 0.2467], ["F", "1c", "2/3", "1/3", 0.7524]], "relaxed_in": "r²SCAN+rVV10", "starting_structure": "a guess, made by putting other elements into another crystal's structure, and relaxing or resizing it with learned potentials"}, "values": {"largest_longitudinal_e_C_per_m2": 0.28, "largest_longitudinal_d_pC_per_N": 3.7, "largest_shear_d_pC_per_N": 4.9, "size_of_hydrostatic_d_pC_per_N": 7.4, "largest_longitudinal_g_mV_m_per_N": 78.0, "largest_thickness_coupling_k2_percent": 3.6, "largest_shear_thickness_coupling_k2_percent": 0.5, "largest_clamped_film_e31f_C_per_m2": 0.45, "largest_harvesting_figure_GPa": 3.8, "e_C_per_m2": {"e15": 0.11, "e22": 0.09, "e31": -0.58, "e33": -0.28}, "d_pC_per_N": {"d15": 4.9, "d22": 0.2, "d31": -1.8, "d33": -3.7}, "elastic_constants_GPa": {"C11": 195, "C12": 58.2, "C13": 29.1, "C33": 45.2, "C44": 20.5, "C14": -13.2}}, "ground_state": {"method": "r²SCAN+rVV10", "program": "dft", "energy_above_hull_meV_per_atom": 0, "magnetic_order": "none"}, "notes_on_the_results": {"notes": ["The longitudinal e is largest in size along c, at −0.28 C/m². Of that, +0.36 comes from the electrons with the atoms held, and −0.64 from the atoms' shifts, which follow the vibration at 330 cm⁻¹ (85% F, by kinetic energy).", "A plate's most nearly longitudinal thickness vibration has a coupling k² of up to 3.6%, with the plate's normal along c. Along it, the static permittivity with the cell held is 5.0, and the stiffness against stretching is 45 GPa. A shear thickness vibration's k² is up to 0.5%, with the normal along (x, y, z) = (0.20, 0.38, 0.91). Its motion is along (x, y, z) = (0.43, −0.58, 0.70), with an e of 0.10 C/m² in size and a stiffness at zero field of 30.1 GPa. The static permittivity along that normal is 7.3.", "In a film that its substrate holds in the plane, the transverse coefficient e₃₁,f, which is the charge on its faces for a stretch in the plane, is up to 0.45 C/m² in size, with the film's normal along (x, y, z) = (0.00, 0.44, 0.90). With that normal, e₃₁,f is −0.45 C/m² for a stretch along (x, y, z) = (1.00, 0.00, 0.00), against −0.29 for one across that. Of the −0.45, −0.69 comes from the electrons with the atoms held, and +0.24 from the atoms' shifts, to which the vibration at 254 cm⁻¹ (85% F, by kinetic energy) gives +0.52. The harvesting figure e₃₁,f²/ε is up to 3.8 GPa, with the normal along (x, y, z) = (0.00, 0.16, 0.99), where e₃₁,f is 0.43 C/m² in size and the film's relative permittivity is 5.5.", "In size, the largest longitudinal d is 3.7 pC/N, along c. The largest voltage coefficient g of a plate with electrodes on its faces, which is d over the free crystal's permittivity, both along its normal, is 78.0 mV m/N, along c. The largest shear coefficient of any cut is 4.9 pC/N in size, with the field along any direction normal to c, and the shear in a plane that contains the field. The hydrostatic coefficient, which is the polarisation that an equal pressure on all sides gives, is 7.4 pC/N in size. For a field along the polar axis, in whichever sense gives the larger result, the least of the three principal strain coefficients is 1.8 pC/N, so the crystal swells in every direction."]}, "run_times": {"this_property": ["r²SCAN+rVV10 finite-difference Γ-point phonons with their ground state (3 atoms, 384 k-points): 20 s on 4 vCPUs (AMD EPYC).", "r²SCAN DFPT permittivity and Born charges with their ground state (3 atoms, 384 k-points, further k-points of its own for the field's response): 7 s on 4 vCPUs (AMD EPYC).", "r²SCAN+rVV10 single point with Berry-phase polarisation, 5 runs (3 atoms, 700 k-points): 6 to 11 s each on 4 vCPUs (AMD EPYC), summing to 48 s.", "Together these used 5.0 vCPU-minutes."]}}